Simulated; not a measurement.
{"formula": "Mg30NiTiO32", "space_group": "P4/mmm", "property": "Bader charges", "method": {"name": "r²SCAN+U (U = 2.4 eV on Ni and 1.4 eV on Ti), with Bader's analysis of the density", "program": "our DFT code", "known_error": "In our tests on over 100 crystals, our DFT code's and VASP's mean charges of an element differed by 0.01 e in the median, and by about 0.3 e at most, in perchlorates, where our DFT code's match a calculation with all the electrons."}, "notes": ["Sites are numbered by element in the order of the structure's list, and are given only where an element's atoms differ by 0.05 e or more.", "A Bader charge is not an oxidation state: in a salt it's usually smaller, and in an alloy it also counts how the atoms share the space.", "Our own script averages the atoms' charges, and gives any maximum of the density on a bond between two like atoms of a non-metal or metalloid to those atoms.", "The remaining notes are on the crystal's structure and ground state.", "In our tests on oxides, the gap in r²SCAN with a U missed measured ones by 0.5 eV on average, and was about as often too wide as too narrow.", "r²SCAN+U can choose the wrong magnetic order, or give one to a crystal that really has none."], "caution": "The crystal's structure or ground state is in some doubt; see the notes after the results.", "structure": {"cell": {"a": 8.411, "c": 8.478}, "sites": [["Mg", "1a", 0, 0, 0], ["Mg", "1b", 0, 0, 0.5], ["Mg", "2e", 0, 0.5, 0.5], ["Mg", "2f", 0, 0.5, 0], ["Mg", "4j", 0.2518, 0.2518, 0], ["Mg", "4k", 0.2487, 0.2487, 0.5], ["Mg", "8s", 0.2501, 0, 0.2491], ["Mg", "8t", 0.2493, 0.5, 0.2453], ["Ni", "1c", 0.5, 0.5, 0], ["Ti", "1d", 0.5, 0.5, 0.5], ["O", "2g", 0, 0, 0.2505], ["O", "2h", 0.5, 0.5, 0.2725], ["O", "4i", 0, 0.5, 0.2512], ["O", "4l", 0.2492, 0, 0], ["O", "4m", 0.2497, 0, 0.5], ["O", "4n", 0.2426, 0.5, 0], ["O", "4o", 0.2477, 0.5, 0.5], ["O", "8r", 0.2508, 0.2508, 0.2501]], "relaxed_in": "r²SCAN+U (U = 2.4 eV on Ni and 1.4 eV on Ti)", "starting_structure": "a calculated one from the Materials Project"}, "values": {"mean_charges_e": {"Mg": 1.74, "Ni": 0.67, "Ti": 1.97, "O": -1.72}, "charges_of_unlike_sites_e": {"O1": -1.74, "O2": -1.58, "O3": -1.74, "O4": -1.74, "O5": -1.74, "O6": -1.69, "O7": -1.68, "O8": -1.74}, "mean_basin_volumes_Å3": {"Mg": 4.5, "Ni": 10.7, "Ti": 7.8, "O": 14.0}}, "ground_state": {"method": "r²SCAN+U", "program": "our DFT code", "energy_above_hull_meV_per_atom": 49, "magnetic_order": "ferrimagnetic"}, "notes_on_the_results": {"notes": ["The remaining notes are on the crystal's structure and ground state.", "The lowest calculated mixture of competing phases rests on the fitted energy of Ni, with which that metal's compounds are usually off by 0.1 eV for each of its atoms, and seldom by over 0.3. Alloys and other metal-rich compounds of Ni are left out in r²SCAN+U, and one of them might lower the mixture."]}, "run_times": {"this_property": ["Our DFT code, r²SCAN+U single point with Bader charges (64 atoms, 96 k-points, spin-polarised): 1.9 min on 16 vCPUs (Intel Xeon)."]}}